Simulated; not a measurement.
{"formula": "La3Mn2Sb3O14", "space_group": "R-3m", "property": "surface energy and band edges", "of": {"face": "(0 0 0 1)", "terminations": ["3 O, with O at 0.09 Å beneath it as cut", "3 O, with MnSb3 at 0.33 Å beneath it as cut"]}, "method": {"name": "r²SCAN+U (U = 1.7 eV on Mn) on a slab", "program": "dft"}, "notes": ["The cut breaks 6.1 La–O (2.68 Å), 6.1 Sb–O (1.94 Å) and 2.0 Mn–O (2.01 Å) bonds per nm², for the two new faces together.", "The slab's two sides differ, so its energy and stress are their means, and any pair of numbers is in the order of the terminations.", "With a U, the d or f electrons at a face may have several states, and no other was sought.", "The slab is bare and stoichiometric. A learned potential (PET-OMat) chose its cut.", "The values leave out spin–orbit coupling.", "The remaining notes are on the crystal's structure and ground state.", "In our tests on oxides of divalent Mn or Ni, the gap in r²SCAN with a U was mostly too narrow, by up to 1.8 eV.", "r²SCAN+U can choose the wrong magnetic order, or give one to a crystal that really has none."], "caution": "Some of these results are doubtful; see the notes after them.", "structure": {"cell": {"a": 7.566, "c": 17.813}, "sites": [["La", "9d", 0.5, 0, 0.5], ["Mn", "3a", 0, 0, 0], ["Mn", "3b", 0, 0, 0.5], ["Sb", "9e", 0.5, 0, 0], ["O", "6c", 0, 0, 0.1131], ["O", "18h", 0.1312, 0.8688, 0.6852], ["O", "18h", 0.1472, 0.8528, 0.4415]], "relaxed_in": "r²SCAN+U (U = 1.7 eV on Mn)", "starting_structure": "a calculated one from the Materials Project", "slab": {"atoms": 66, "thickness_A": 17.8, "surface_cell": {"a": 7.57, "b": 7.57, "gamma": 120.0}}}, "values": {"mean_surface_energy_J_per_m2": null, "ionisation_energy_eV": null, "electron_affinity_eV": null}, "ground_state": {"method": "r²SCAN+U", "program": "dft", "energy_above_hull_meV_per_atom": 0, "magnetic_order": "ferrimagnetic", "kind_of_order_is_decided_in_this_method": false}, "notes_on_the_results": {"notes": ["As cut, the slab has an electric field inside, from a polar cut or from charge that passes between its sides, and it wasn't relaxed. Another termination of this face needn't have one. Such a field tilts a slab's levels, and makes its energy depend on its thickness. So its figures are unreliable, and none is given as a value.", "The remaining notes are on the crystal's structure and ground state.", "The magnetic order is undecided, since the lowest states are too close to rank with confidence."], "on_the_method": {"known_error": "None applies, since it gives no value."}}, "run_times": {"this_property": ["The learned potential PET-OMat, first guess at the structure, which DFT may not use (22 atoms): 9 s on 4 vCPUs (Intel Xeon).", "The learned potential PET-OMat, screening and relaxations of candidate slabs, 6 runs: from 91 s (at most 96 atoms, 1 face) to 9.7 min (at most 96 atoms, 8 faces) on 16 vCPUs (AMD EPYC), summing to 30 min.", "r²SCAN+U single point, 24 runs (spin-polarised): from 16 s (22 atoms, 42 k-points) to 18 min (110 atoms, 48 k-points, cell with vacuum) on 16 vCPUs (AMD EPYC), summing to 84 min.", "r²SCAN+U single point, 3 runs (spin-polarised, cell with vacuum): from 18 min (132 atoms, 40 k-points) to 26 min (176 atoms, 32 k-points) on 32 vCPUs (AMD EPYC), summing to 68 min.", "r²SCAN+U single point, 3 runs (22 atoms, spin-polarised): from 27 s (45 k-points) to 45 s (60 k-points) on 4 vCPUs (AMD EPYC), summing to 1.8 min.", "r²SCAN+U single point (44 atoms, 440 k-points, spin-polarised): 11 s on one H100 GPU.", "r²SCAN+U single point (22 atoms, 120 k-points, spin-polarised): 2.5 min on 4 vCPUs (Intel Xeon Platinum 8375C).", "r²SCAN+U single point (22 atoms, 864 k-points, spin-polarised): 3.3 min on 16 vCPUs (AMD EPYC).", "r²SCAN+U relaxation in a fixed cell, 6 runs (spin-polarised, cell with vacuum): from 58 s (66 atoms, 6 k-points, 7 steps) to 7.0 min (110 atoms, 9 k-points, 9 steps) on 16 vCPUs (AMD EPYC), summing to 21 min.", "r²SCAN+U single point with band energies, 3 runs (110 atoms, spin-polarised, cell with vacuum): from 6.2 min (6 k-points, bands at 17 k-points) to 8.1 min (12 k-points, bands at 17 k-points) on 16 vCPUs (AMD EPYC), summing to 22 min.", "r²SCAN+U single point with band energies (22 atoms, 3×3×3 k-mesh, bands at 1 k-point, spin-polarised): 15 s on 4 vCPUs (AMD EPYC).", "HSE06 single point (22 atoms, 3×3×3 k-mesh, spin-polarised): 23 s on 16 vCPUs (AMD EPYC).", "HSE06 single point, 3 runs (66 atoms, spin-polarised, cell with vacuum): from 4.1 min (4 k-points) to 7.4 min (6 k-points) on 16 vCPUs (AMD EPYC), summing to 18 min.", "Together these used 84 vCPU-hours and 11 s of an H100.", "These runs were for 8 cuts of its faces together."]}}